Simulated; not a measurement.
{"formula": "NdOs4Sb12", "space_group": "Im-3", "property": "Bader charges", "method": {"name": "r²SCAN, with Bader's analysis of the density", "program": "our DFT code", "known_error": "In our tests on ten compounds of lanthanides with 4f in the core, our DFT code's charge on the lanthanide was 0.03 to 0.08 e higher than VASP's, and no other element's differed by more."}, "notes": ["A Bader charge is not an oxidation state: in a salt it's usually smaller, and in an alloy it also counts how the atoms share the space.", "Our own script averages the atoms' charges, and gives any maximum of the density on a bond between two like atoms of a non-metal or metalloid to those atoms.", "Electrons between the atoms, as in an electride, count as an atom's unless the density has a maximum there.", "The values leave out spin–orbit coupling.", "The remaining notes are on the crystal's structure and ground state.", "Nd is calculated as trivalent, with its 4f electrons held in the core, so their moment and levels are left out. Its PAW file is pslibrary's, regenerated with an added f projector that was set by agreement with VASP.", "The ground state's values with spin–orbit coupling are our DFT code's without it, plus the changes that VASP finds in r²SCAN, since our DFT code can't add it with our PAW files that hold 4f electrons in the core."], "values": {"mean_charges_e": {"Nd": 1.63, "Os": -0.71, "Sb": 0.1}, "mean_basin_volumes_Å3": {"Nd": 22.2, "Os": 21.7, "Sb": 25.1}}, "structure": {"cell": {"a": 9.362}, "sites": [["Nd", "2a", 0, 0, 0], ["Os", "8c", 0.25, 0.25, 0.25], ["Sb", "24g", 0, 0.1565, 0.3396]], "relaxed_in": "r²SCAN", "starting_structure": "a calculated one from the Materials Project"}, "ground_state": {"method": "r²SCAN", "program": "our DFT code", "energy_above_hull_meV_per_atom": 0, "magnetic_order_without_4f_moments": "none"}, "notes_on_the_results": {"notes": ["The remaining notes are on the crystal's structure and ground state.", "The ground state's Fermi level lies about 0.6 eV below a gap of about 0.4 eV, with 1 hole between them for every 17 atoms."]}, "run_times": {"this_property": ["Our DFT code, r²SCAN single point with Bader charges (17 atoms, 6×6×6 k-mesh): 39 s on 4 vCPUs (AMD EPYC)."]}}